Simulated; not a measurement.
{"formula": "La5Si3", "space_group": "I4/mcm", "property": "a calculation that gave no result", "of": {"calculation": "magnetocrystalline anisotropy", "settings": {"functional": "r2SCAN", "self-consistent": false}}, "method": {"name": "magnetocrystalline anisotropy, for the crystal as relaxed in r²SCAN", "program": "dft"}, "notes": ["The remaining notes are on the crystal's structure and ground state.", "A real form can lie above another if it is made at high pressure or temperature. DFT can also misrank two forms, as r²SCAN puts rutile above anatase, and hcp Co above bcc."], "caution": "The crystal's structure or ground state is in some doubt; see the notes after the results.", "structure": {"cell": {"a": 8.047, "c": 13.946}, "sites": [["La", "4c", 0, 0, 0], ["La", "16l", 0.1792, 0.6792, 0.1472], ["Si", "4a", 0, 0, 0.25], ["Si", "8h", 0.3877, 0.8877, 0]], "relaxed_in": "r²SCAN", "starting_structure": "a measured one from the Crystallography Open Database"}, "ground_state": {"method": "r²SCAN", "program": "dft", "energy_above_hull_meV_per_atom": 6, "magnetic_order": "ferromagnetic", "kind_of_order_is_decided_in_this_method": false}, "notes_on_the_results": {"notes": ["The anisotropy is not settled, since the spins' response to spin–orbit coupling could not be solved.", "The remaining notes are on the crystal's structure and ground state.", "The crystal lies 6 meV per atom above another structure of this formula, one from the Materials Project in space group I4/mcm, which starts out like this one and relaxes to a lower minimum.", "The magnetic order is undecided, since the lowest states are too close to rank with confidence. DFT often gives a metal weak moments that the real one lacks, so this one's may not be real.", "The lower structure of this formula is probably the crystal itself, calculated on other k-points, so the energy above the hull may be only their error."]}, "run_times": {"this_calculation": ["r²SCAN single point with force-theorem magnetic anisotropy, stopped by an error, 2 runs (16 atoms, 5×5×5 k-mesh, spin-polarised): 2.3 to 2.8 min each on 16 vCPUs (AMD EPYC)."]}}